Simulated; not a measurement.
{"formula": "HfAuZn2", "space_group": "F-43m", "property": "plasma frequency and Fermi velocity", "method": {"name": "r²SCAN", "program": "The DFT code and BoltzTraP2 26.3.1", "known_error": "In our tests on 28 metals, its plasma frequencies missed the measured ones by 13% in the median and were mostly too high, most of all in the magnets Fe and FeSn, at 1.7 and 2.6 times the measured."}, "notes": ["BoltzTraP2 interpolated the bands from 120 irreducible k-points. The sums over the Fermi surface are at 300 K, without spin–orbit coupling. The plasma frequency is Drude's, unscreened. All electrons are taken to have one mean free path λ, which isn't calculated. Correlations that make electrons heavier are left out."], "values": {"plasma_frequency_eV": 5.64, "rms_fermi_velocity_1e5_m_per_s": 8.41, "resistivity_times_mean_free_path_1e-16_ohm_m2": 13.1}, "structure": {"cell": {"a": 6.432}, "sites": [["Hf", "4a", 0, 0, 0], ["Au", "4c", 0.25, 0.25, 0.25], ["Zn", "4b", 0.5, 0.5, 0.5], ["Zn", "4d", 0.75, 0.75, 0.75]], "relaxed_in": "r²SCAN", "starting_structure": "a calculated one from the Open Quantum Materials Database"}, "ground_state": {"method": "r²SCAN", "program": "dft", "energy_above_hull_meV_per_atom": 64, "magnetic_order": "none"}, "notes_on_the_results": {"notes": ["On their own k-mesh, these sums have 0.29 states per eV and atom at the Fermi level."]}, "run_times": {"this_property": ["r²SCAN single point with band energies, 3 runs (4 atoms, 9×9×9 k-mesh): from 6 s (bands at 47 k-points) to 33 s (bands at 320 k-points) on 4 vCPUs (Intel Xeon), summing to 53 s.", "BoltzTraP2, band interpolation and Boltzmann transport, 2 runs (4 atoms, 1 band): 6 s (47 irreducible k-points) and 7 s (120 irreducible k-points) on 4 vCPUs (AMD EPYC).", "Together these used 4.4 vCPU-minutes."]}}